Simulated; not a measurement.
{"formula": "Sn3Sb2Se6", "space_group": "P-3", "property": "band gap", "method": {"name": "HSE06, without phonons or spin–orbit coupling, but for the values that name the coupling", "program": "dft", "known_error": "In our tests HSE06 closed several narrow gaps, of up to 0.3 eV, and an optical one of 0.75 eV. A zero can also be false where the real crystal has a lower symmetry."}, "notes": ["The calculation keeps the crystal's symmetry, so it could miss a gap that needs orbitals or charges to order, or atoms to pair."], "caution": "The crystal's structure or ground state is in some doubt; see the notes after the results.", "structure": {"cell": {"a": 7.335, "c": 6.886}, "sites": [["Sn", "1a", 0, 0, 0], ["Sn", "2d", "1/3", "2/3", 0.4506], ["Sb", "2d", "1/3", "2/3", 0.952], ["Se", "6g", 0.0634, 0.3492, 0.7382]], "relaxed_in": "r²SCAN+rVV10", "starting_structure": "a calculated one from the Alexandria database"}, "values": {"band_gap_eV": 0.0, "band_gap_with_spin_orbit_eV": 0.0}, "ground_state": {"method": "r²SCAN+rVV10", "program": "dft", "energy_above_hull_meV_per_atom": 96, "band_gap_eV": 0.0, "band_gap_with_spin_orbit_eV": 0.0, "magnetic_order": "none"}, "notes_on_the_results": {"notes": ["The bands touch, cross or nearly do, so any gap is under 0.05 eV.", "The band edges aren't followed once the gap has closed, so how far the bands overlap or have crossed is unknown.", "When HSE06 is made self-consistent with spin–orbit coupling, any gap is still under 0.05 eV.", "The remaining notes are on the crystal's structure and ground state.", "The ground state's bands, in r²SCAN+rVV10, touch or overlap only slightly, and that functional can close a real gap."]}, "run_times": {"this_property": ["HSE06 single point with band energies (11 atoms, 4×4×4 k-mesh, bands at 3 k-points): 46 s on 16 vCPUs (AMD EPYC).", "HSE06+SOC single point with band energies (11 atoms, 4×4×4 k-mesh, bands at 1 k-point): 3.3 min on 32 vCPUs (AMD EPYC).", "Together these used 1.9 vCPU-hours."]}}